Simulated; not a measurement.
{"fragment": "SiH3F", "formula": "SiH3F", "face": "NbSi₂(10-12)", "about": "Part of a network of reactions for the thermal atomic layer deposition of NbSi2 on itself. The slab was cut from the crystal at rev-vdW-DF2's lattice (a = 4.810, c = 6.607 Å), and is 7.6 Å thick, with its lowest 52% of atoms held and Si outermost. In rev-vdW-DF2 it had the lowest surface energy, by only 1 to 3%, of 24 endings of 6 low-index faces that aren't polar, each in its smallest cell, at chemical potentials midway between those of the film's equilibria with its two neighbouring solids. In rev-vdW-DF2's tests of this slab with Cl, CO and an adatom, a finer k-mesh than the energies' moved an energy of adsorption by up to 0.006 eV (0.5%), a wider cell (where the site was the same) by 0.01 eV (1.0%), and more held layers by 0.03 eV (2.5%), where the percentages are of those energies' mean size.", "method": "Plane-wave PAW DFT. rev-vdW-DF2 made the structures and vibrations, from starts that learned potentials proposed, and r²SCAN+rVV10, optB88-vdW and RPBE are single points on those structures. optB88-vdW is close kin to rev-vdW-DF2, so their agreement shows little, and RPBE has no dispersion, so it binds large fragments too weakly. A star marks what is adsorbed. Each fragment is alone in its cell on a clean face, where a film that grows is crowded and rough. Energies are electronic, with no zero-point energy unless they say so. The slab is Nb27Si60, with its lowest 45 atoms held, in a cell of 1.53 nm² by 25 Å, with a dipole correction. Its k-mesh is 2×2 shifted for structures and 3×3 shifted for energies, which are extrapolated from a Gaussian smearing of 0.2 eV. Each energy had a search for lower electronic states. rev-vdW-DF2's also tested for a magnet, and the other methods have spin only where it found one. Free molecules and solids were relaxed in rev-vdW-DF2 too, in cells and meshes of their own, and each method has one cutoff for them and the slab. Atoms count as bonded within 1.22 times the sum of their covalent radii plus 0.1 Å, and hollows of different stacking aren't told apart. Wavenumbers are with the slab held still, so by the reduced mass the stretch of a bond to one of its atoms is too low, by up to about half where that atom is much the lighter.", "search": "The learned potential PET-MAD relaxed 40 starts, which were made by bringing the free molecule down onto the face, and as that could put its centre on the slab, 24 more that were docked. It then tried 16 changes to the lowest. Another learned potential relaxed 96 more starts. DFT relaxed 2 of the proposed structures.", "known_errors": ["Against 9 binding energies of H, O and small molecules on Ru, Rh and Ir, derived from measurements, the mean absolute error was 0.33 eV (29% of the mean size) in rev-vdW-DF2, 0.49 (43%) in r²SCAN+rVV10, 0.33 (29%) in optB88-vdW and 0.29 (25%) in RPBE. In rev-vdW-DF2, all of them were too strong. RPBE's error is mostly that of NH₃ and two alkanes, which it binds too weakly or not at all. In rev-vdW-DF2, 7 differences between them of over 0.2 eV (0.61 on average) were 25% off, and 100% had the right sign. So rev-vdW-DF2 missed our pass mark (0.2 eV and 25%, with differences under 50% off and 85% right in sign). Trends between faces are barely tested. No measured case had a halogen, a precursor or a large ligand, or was on Mo or a compound.", "A random 75 early fragments were searched again, about three times as hard and from another seed. In rev-vdW-DF2 that found a state over 0.1 eV lower (3% of a mean formation energy) in 6 of them, by at most 0.8 eV. The larger ones among them had had about 50 to 65 starts on PET-MAD, where later ones have 112."], "adsorption_energy_eV": {"reaction": "SiH3F(g) → SiH3F*", "rev-vdW-DF2": -1.0, "r²SCAN+rVV10": -1.09, "optB88-vdW": -0.85, "RPBE": -0.34, "range": "0.75 eV, 91% of their mean size (0.24 eV without RPBE)", "signs": "agree"}, "formation_energy_eV": {"reaction": "HF(g) + SiH4(g) → SiH3F* + H2(g)", "rev-vdW-DF2": -2.1, "r²SCAN+rVV10": -2.24, "optB88-vdW": -2.01, "RPBE": -1.32, "range": "0.92 eV, 48% of their mean size (0.23 eV without RPBE)", "signs": "agree"}, "desorption": {"about": "Whole, by detailed balance with an ideal gas, assuming that every collision sticks with no barrier, on 15 sites a nm². It may react sooner. The adsorbate's atoms vibrate harmonically on a rigid slab, with imaginary modes and those under 50 cm⁻¹ raised to that, which understates the entropy of what is loosely bound.", "°C": [200, 300, 400], "rev-vdW-DF2_zero_point_change_on_adsorbing_eV": -0.0, "free_energy_of_adsorption_at_10_Pa_eV": {"rev-vdW-DF2": [0.22, 0.48, 0.73], "r²SCAN+rVV10": [0.13, 0.39, 0.64], "optB88-vdW": [0.37, 0.63, 0.88]}, "log10_rate_constant_per_s": {"rev-vdW-DF2": [6.4, 8.2, 9.4], "r²SCAN+rVV10": [5.5, 7.4, 8.8], "optB88-vdW": [8.0, 9.5, 10.6], "range": [2.5, 2.1, 1.8]}, "unbound_at_this_structure_or_too_weakly_bound_for_a_rate_in": ["RPBE"]}, "in_rev-vdW-DF2": {"bonded": "Si to 2 Nb and 1 Si; H to 1 Nb (×2)", "bonds_to_the_slab_Å": {"Si2–Si(s)": [2.64], "Si2–Nb(s)": [2.72, 2.74], "H3–Nb(s)": [1.91], "H4–Nb(s)": [1.9]}, "own_bonds_Å": {"F1–Si2": 1.63, "Si2–H3": 1.66, "Si2–H4": 1.68, "Si2–H5": 1.49}, "bader_charge_e": -0.55, "bader_charges_e": {"F1": -0.88, "Si2": 2.11, "H3": -0.59, "H4": -0.56, "H5": -0.64}, "work_function_eV": {"clean": 4.98, "with_it": 5.03}, "d_band_centre_of_the_bonded_atoms_when_clean_eV": 0.62, "largest_move_of_a_slab_atom_Å": 0.15, "wavenumbers_cm-1": "92 99 185 230 263 500 547 722 765 786 1141 1255 1436 1458 2138", "structure_Å": "F1 0.00 0.00 2.12; Si2 1.31 0.59 1.33; H3 2.21 -0.80 1.25; H4 0.61 2.03 0.80; H5 2.11 1.21 2.42; Nb(s) 0.95 1.84 -1.06; Nb(s) 2.31 -1.02 -0.64; Si(s) 3.42 1.42 -0.02"}, "doubts": ["Some of these results are doubtful; see the notes after them."], "notes_on_the_results": {"doubts": ["In DFT 1 of its 2 starts didn't stay whole, and the lowest of those became SiH2F* + H*, so this minimum may be a high and short-lived one, whose energy is no guide to how strongly the face binds it."]}, "run_times": ["a search for a fragment's poses with the learned potential PET-MAD (92 atoms): 308 s on 16 vCPUs (AMD EPYC).", "relaxations with a learned potential, and not DFT (92 atoms): 13 s on one shared H100.", "rev-vdW-DF2 relaxation of a slab, 3 runs (87 to 92 atoms): 33 to 183 s each on 16 vCPUs (AMD EPYC).", "rev-vdW-DF2 single point on a slab, with a search for lower electronic states, 3 runs (87 to 92 atoms): 16 to 263 s each on 16 vCPUs (AMD EPYC).", "r²SCAN+rVV10 single point on a slab, with a search for lower electronic states, 2 runs (87 to 92 atoms): 89 to 160 s each on 16 vCPUs (AMD EPYC).", "optB88-vdW single point on a slab, with a search for lower electronic states, 2 runs (87 to 92 atoms): 48 to 60 s each on 16 vCPUs (AMD EPYC).", "RPBE single point on a slab, with a search for lower electronic states, 2 runs (87 to 92 atoms): 24 to 66 s each on 16 vCPUs (AMD EPYC).", "rev-vdW-DF2 force constants of an adsorbate by finite differences in the DFT code (92 atoms): 484 s on 16 vCPUs (AMD EPYC)."]}